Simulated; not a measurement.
{"formula": "Ti5TaZn4", "space_group": "P4/mmm", "property": "orbital make-up of the electronic states", "method": {"name": "r²SCAN, with Löwdin's projections of the states", "program": "our DFT code", "known_error": "In our tests on 61 crystals, our DFT code and VASP agreed within 0.05 eV on a centre and 1 point on a share nine times in ten, but another choice of orbitals often changes a share by 10 to 60% of itself, and typically moves a centre by 0.1 eV, or by 0.3 for an early metal's d and 0.7 for a metal's p."}, "notes": ["Our DFT code projects the states on free atoms' orbitals, made orthogonal by Löwdin's method, and our own script averages over energy, so counts and shares are approximate.", "A shell's centre is the mean energy of the middle 80% of its filled states, over all its element's atoms, and its marks are the means around their 10% and 90% points. Its count includes its share of the bonds, so a formally empty shell has one too.", "In our tests against measurement (in arXiv:1505.05245 and arXiv:2007.11150), r²SCAN put the d states of Zn and Cd 1.6 to 3.2 eV too high.", "Energies are from the Fermi level, and states are counted down to −17 eV. A shell may have gaps between its marks, so its centre is a mean and needn't be a level. Weight in a distant band can pull a mark far out, and the centre too.", "Densities of states are of both spins, and are converged to about 5%, except beside narrow peaks and in dips. Those at the Fermi level are averaged over about 0.1 eV, so beside a steep edge they take in its tail.", "The rest of the states lies in shells that aren't named, such as most elements' outer s, or in no orbital, as between the atoms. Most metals' empty p shells aren't projected on, so their neighbours' counts and shares take in part of that weight.", "These states are calculated without spin–orbit coupling, which would split Ta 5d.", "The remaining notes are on the crystal's structure and ground state.", "r²SCAN can give a metal moments that are too large, or that the real one lacks, and can choose the wrong order."], "values": {"filled_shells": {"Ti 3d": {"electrons_per_atom": 3.1, "centre_eV": -1.38, "lower_mark_eV": -4.1, "upper_mark_eV": -0.3}, "Ta 5d": {"electrons_per_atom": 4.2, "centre_eV": -1.5, "lower_mark_eV": -3.2, "upper_mark_eV": -0.3}, "Zn 3d": {"electrons_per_atom": 9.9, "centre_eV": -7.29, "lower_mark_eV": -7.6, "upper_mark_eV": -7.0}}, "states_at_the_fermi_level_per_eV_per_atom": 0.57, "mean_states_per_eV_per_atom_in_ranges_from_the_fermi_level": {"−1.5 to 0 eV": 0.97, "−0.3 to 0 eV": 0.81, "0 to 0.3 eV": 0.54, "0 to 1.5 eV": 0.88}, "shares_at_the_fermi_level_percent": {"Ti 3d": 69, "Ta 5d": 11, "Zn 3d": 1, "the rest": 20}, "states_at_the_fermi_level_per_eV_per_atom_of_its_element": {"Ti 3d": 0.78, "Ta 5d": 0.6, "Zn 3d": 0.008}}, "structure": {"cell": {"a": 3.207, "c": 15.46}, "sites": [["Ti", "1a", 0, 0, 0], ["Ti", "2g", 0, 0, 0.1953], ["Ti", "2g", 0, 0, 0.3932], ["Ta", "1d", 0.5, 0.5, 0.5], ["Zn", "2h", 0.5, 0.5, 0.097], ["Zn", "2h", 0.5, 0.5, 0.2945]], "relaxed_in": "r²SCAN", "starting_structure": "a calculated one from the Alexandria database"}, "ground_state": {"method": "r²SCAN", "program": "our DFT code", "energy_above_hull_meV_per_atom": 41, "magnetic_order": "antiferromagnetic"}, "notes_on_the_results": {"notes": ["Within 1.5 eV of the Fermi level the density of states, per eV and atom and averaged over about 0.1 eV, is highest (1.47) at the upper end of that range. Within 1.5 eV of the Fermi level it is lowest (0.52) at +0.15 eV."]}, "run_times": {"this_property": ["Our DFT code, r²SCAN single point with density of states (20 atoms, 8×8×8 k-mesh, 15×15×15 k-mesh for the density of states, spin-polarised): 1.7 min on 16 vCPUs (AMD EPYC)."]}}